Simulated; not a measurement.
{"step": "Rh(C2H5)(CO)2* → Rh(CO)2* + C2H5*", "face": "RhAl(110)", "about": "Part of a network of reactions for the thermal atomic layer deposition of RhAl on itself. The slab was cut from the crystal at rev-vdW-DF2's lattice (a = 2.990 Å), and is 6.4 Å thick, with its lowest 50% of atoms held and Al and Rh outermost. In rev-vdW-DF2 it had the lowest surface energy of 8 endings of 5 low-index faces that aren't polar, each in its smallest cell, at chemical potentials midway between those of the film's equilibria with its two neighbouring solids. In rev-vdW-DF2's tests of this slab with Cl, CO and an adatom, a finer k-mesh than the energies' moved an energy of adsorption by up to 0.04 eV (2.3%), a wider cell (where the site was the same) by 0.009 eV (0.5%), and more held layers by 0.06 eV (3.7%), where the percentages are of those energies' mean size.", "method": "Plane-wave PAW DFT in our DFT code. rev-vdW-DF2 made the structures and vibrations, from starts that learned potentials proposed, and r²SCAN+rVV10, optB88-vdW and RPBE are single points on those structures. optB88-vdW is close kin to rev-vdW-DF2, so their agreement shows little, and RPBE has no dispersion, so it binds large fragments too weakly. A star marks what is adsorbed. Each fragment is alone in its cell on a clean face, where a film that grows is crowded and rough. Energies are electronic, with no zero-point energy unless they say so. The slab is Al32Rh32, with its lowest 32 atoms held, in a cell of 1.01 nm² by 25 Å, with a dipole correction. Its k-mesh is 2×2 shifted for structures and 3×3 for energies, which are extrapolated from a Gaussian smearing of 0.2 eV. Each energy had a search for lower electronic states. rev-vdW-DF2's also tested for a magnet, and the other methods have spin only where it found one. Wavenumbers are with the slab held still, so by the reduced mass the stretch of a bond to one of its atoms is too low, by up to about half where that atom is much the lighter. Reactants and products are each at their lowest found, and apart, from runs that aren't among those timed here. Atoms count as bonded within 1.22 times the sum of their covalent radii plus 0.1 Å, and hollows of different stacking aren't told apart.", "search": "The learned potential PET-MAD began 18 scans and 40 guesses with the bonds half made, and refined the lowest, which it also tried at 24 other places. Another learned potential climbed from 32 copies of the lowest tops. DFT tried 3 of the lowest paths, and a lower one may exist. Moves between sites and conformers are taken to be faster than the step. One calculator jumped between all these structures, which is the likely cause of any warning on its trajectory's energy.", "known_errors": ["Against 15 barriers of small molecules on Ru, Rh, Ir and NiAl, derived from measurements (three are those of functionals that match molecular beams, one of them RPBE), the mean absolute error was 0.41 eV (46% of the mean size) in rev-vdW-DF2, 0.50 (55%) in r²SCAN+rVV10, 0.35 (39%) in optB88-vdW and 0.16 (18%) in RPBE. On average rev-vdW-DF2 put the 7 from the gas 0.56 eV (77%) too low, the 5 splittings on the surface 0.29 eV (31%) too low and the 3 recombinations 0.28 eV (22%) too high. In rev-vdW-DF2, 29 differences between them of over 0.2 eV (0.87 on average) were 58% off, and 86% had the right sign. So rev-vdW-DF2 missed our pass mark (0.2 eV and 25%, with differences under 50% off and 85% right in sign). RPBE met it. Trends between faces are barely tested. No measured case had a halogen, a precursor or a large ligand, or was on Mo or a silicide.", "In all 26 whole reactions that were checked against tabulated enthalpies (of metal halides, carbonyls and RuO₄), all four methods put the way from the gaseous precursor to the film too far uphill, by a mean 1.6 to 1.9 eV a molecule (47% to 57% of the mean size). Their spread doesn't show this error, and how it's shared among the steps is unknown.", "A random 162 steps were searched again on PET-MAD alone, about three times as hard and from another seed. In rev-vdW-DF2 its top was over 0.1 eV lower (about 14% of a typical barrier) in 24, and that much higher in 11. Only 10 of the lower ones were converged saddles that lead to the products, and those were at most 0.5 eV lower.", "As a test of the program alone, VASP made r²SCAN+rVV10 single points on the same structures for 1099 steps of smaller fragments without spin. Its barriers differed from our DFT code's by a mean 0.004 eV (0.6% of their mean size), and by at most 0.03."], "outcome": "The top is a saddle that was converged on DFT's forces, with a negative curvature along its mode. DFT relaxations from its two sides gave the structures before and after it. Those could stop at 0.05 eV/Å, so either may be a shelf and no true minimum.", "top_above_the_reactants_eV": {"rev-vdW-DF2": 0.66, "r²SCAN+rVV10": 0.69, "optB88-vdW": 0.65, "RPBE": 0.65, "range": "0.04 eV, 6% of their mean size (0.04 eV without RPBE)"}, "reaction_energy_eV": {"rev-vdW-DF2": -0.21, "r²SCAN+rVV10": -0.21, "optB88-vdW": -0.19, "RPBE": -0.21, "range": "0.02 eV, 10% of their mean size (0.02 eV without RPBE)", "signs": "agree"}, "rates": {"about": "By transition-state theory, at kT/h over the highest in free energy of the top and the two sides, with no tunnelling, diffusion or count of equivalent paths. Where two fragments meet, a constant is per site, and is to be multiplied by both coverages. The adsorbate's atoms vibrate harmonically on a rigid slab, with imaginary modes and those under 50 cm⁻¹ raised to that, which understates the entropy of what is loosely bound.", "°C": [200, 300, 400], "forward": {"rev-vdW-DF2_zero_point_change_to_the_top_eV": -0.07, "rev-vdW-DF2_prefactor_over_the_top_at_300_°C_per_s": "8.2e+12", "log10_rate_constant_per_s": {"rev-vdW-DF2": [6.6, 7.8, 8.6], "r²SCAN+rVV10": [6.3, 7.5, 8.3], "optB88-vdW": [6.7, 7.8, 8.6], "RPBE": [6.7, 7.8, 8.6], "range": [0.4, 0.3, 0.3], "range_without_RPBE": [0.4, 0.3, 0.3]}}, "backward": {"rev-vdW-DF2_zero_point_change_to_the_top_eV": -0.03, "rev-vdW-DF2_prefactor_over_the_top_at_300_°C_per_s": "2.3e+12", "log10_rate_constant_per_s": {"rev-vdW-DF2": [3.4, 5.0, 6.1], "r²SCAN+rVV10": [3.1, 4.7, 5.8], "optB88-vdW": [3.7, 5.2, 6.3], "RPBE": [3.5, 5.1, 6.2], "range": [0.6, 0.5, 0.5], "range_without_RPBE": [0.6, 0.5, 0.5]}}}, "in_rev-vdW-DF2": {"apart": {"Rh(C2H5)(CO)2*": "Rh to 2 Al and 2 Rh; C to 1 Rh (×2)", "Rh(CO)2*": "Rh to 2 Al and 2 Rh; C to 1 Rh (×2)", "C2H5*": "C to 1 Rh"}, "along_the_path": {"before": {"eV_against_the_top_on_the_structures_mesh": -0.05, "parting_Rh1–C2_Å": 2.36, "bonded": "Rh to 2 Al and 2 Rh; C to 1 Rh (×2)"}, "top": {"eV_against_the_top_on_the_structures_mesh": 0.0, "parting_Rh1–C2_Å": 2.83, "bonded": "Rh to 2 Al and 2 Rh; C to 1 Rh (×2)"}, "after": {"eV_against_the_top_on_the_structures_mesh": -0.17, "parting_Rh1–C2_Å": 3.58, "bonded": "Rh to 2 Al and 2 Rh; C to 1 Al and 1 Rh; C to 1 Rh"}}, "at_the_top": {"bonds_to_the_slab_Å": {"Rh1–Al(s)": [2.39, 2.62], "Rh1–Rh(s)": [2.76, 2.99], "C2–Rh(s)": [2.2], "C11–Rh(s)": [2.07]}, "own_bonds_Å": {"C2–C5": 1.52, "Rh1–C9": 1.92, "C9–O10": 1.15, "Rh1–C11": 1.97, "C11–O12": 1.18}, "bader_charge_e": -1.02, "bader_charges_e": {"Rh1": -0.36, "C2": -0.19, "C5": 0.02, "C9": 0.96, "O10": -1.11, "C11": 0.82, "O12": -1.11}, "work_function_eV": {"clean": 5.05, "with_it": 5.15}, "d_band_centre_of_the_bonded_atoms_when_clean_eV": -1.61, "largest_move_of_a_slab_atom_Å": 0.19, "wavenumbers_cm-1": "62i 40 48 55 76 85 95 154 163 213 219 257 307 340 364 379 405 426 485 570 861 935 991 1127 1167 1348 1368 1429 1432 1803 1994 2579 2882 2889 2935 2999", "structure_Å": "Rh1 0.00 0.00 1.87; C2 2.62 -1.04 2.12; H3 3.57 -0.49 2.25; H4 1.92 -0.32 2.63; C5 2.65 -2.35 2.90; H6 2.87 -2.16 3.97; H7 3.45 -3.02 2.54; H8 1.70 -2.89 2.84; C9 -0.62 -1.22 3.21; O10 -1.11 -1.95 3.95; C11 -1.53 1.24 2.01; O12 -2.19 1.69 2.87; Al(s) -0.61 -1.27 -0.06; Al(s) 1.18 1.33 -0.06; Rh(s) -1.47 1.32 -0.06; Rh(s) 2.04 -1.12 -0.01"}}, "run_times": ["a search for a fragment's poses with the learned potential PET-MAD (76 atoms): 687 s on 16 vCPUs (AMD EPYC).", "a search for a step's saddles with the learned potential PET-MAD (76 atoms): 828 s on 16 vCPUs (AMD EPYC).", "rev-vdW-DF2 search for a saddle and its ends in our DFT code, with the learned potential PET-MAD choosing the steps, 2 runs (76 atoms): 381 to 442 s each on 16 vCPUs (AMD EPYC, Intel Xeon).", "rev-vdW-DF2 relaxation of a slab in our DFT code (64 atoms): 21 s on 16 vCPUs (AMD EPYC).", "rev-vdW-DF2 single point on a slab in our DFT code, with a search for lower electronic states, 3 runs (64 to 76 atoms): 12 to 193 s each on 16 vCPUs (AMD EPYC).", "r²SCAN+rVV10 single point on a slab in our DFT code, with a search for lower electronic states, 2 runs (64 to 76 atoms): 72 to 229 s each on 16 vCPUs (AMD EPYC, Intel Xeon).", "optB88-vdW single point on a slab in our DFT code, with a search for lower electronic states, 2 runs (64 to 76 atoms): 21 to 47 s each on 16 vCPUs (AMD EPYC).", "RPBE single point on a slab in our DFT code, with a search for lower electronic states, 2 runs (64 to 76 atoms): 18 to 36 s each on 16 vCPUs (AMD EPYC).", "searches for saddles and their ends with a learned potential, and not DFT (76 atoms): 55 s on one shared H100.", "rev-vdW-DF2 force constants of an adsorbate by finite differences in our DFT code, 2 runs (76 atoms): 366 to 411 s each on 16 vCPUs (AMD EPYC)."]}